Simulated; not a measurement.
{"formula": "SrCu2Al5", "space_group": "Immm", "property": "optical response and colour of a metal", "method": {"name": "r²SCAN", "program": "dft", "known_error": "In our tests on 21 metals, its reflectance near 633 nm missed the measured one by 4 percentage points in the median, but by 19 to 28 in copper, TiN and AuAl₂, and in an earlier test by 38 in VN."}, "notes": ["The spectrum is that of independent particles, without local fields or spin–orbit coupling. The free electrons' damping isn't calculated, but taken as 0.1 eV. The transitions between bands are smeared by 0.1 eV, and their lifetimes, which would smooth peaks and dips, are left out.", "A reflectance is a flat surface's at normal incidence, and the colour is that of its mirror reflection in daylight. They and ε are means over polarisations. The film is free-standing and has that mean ε, and the sunlight is AM1.5G. The sphere is far smaller than the wavelength, and a value for a range is a mean over photon energy.", "r²SCAN puts the filled d bands of Cu too high, so any transitions from them begin too low, in a true metal by some tenths of an eV.", "The lowest plasmon is taken as the first energy at which ε₁ rises through zero with an ε₂ under 2, or under 5 if that zero is sharp. The strongest peak of energy loss can lie far higher. Over 8 eV ε₁ often grazes zero, so the plasmon can be many eV wide, and another zero could have counted. Its energy hasn't been tested against measurement."], "values": {"unscreened_plasma_energy_of_free_electrons_eV": 5.07, "least_unscreened_plasma_energy_over_polarisations_eV": 4.4, "polarisation_of_plasmon_and_onset": "along a", "lowest_plasmon_eV": 14.06, "interband_onset_eV": null, "reflectance_percent": {"450 nm": 65, "550 nm": 64, "633 nm": 58, "650 nm": 58}, "permittivity_at_633_nm": {"ε1": 8.4, "ε2": 32}, "interband_ε2": {"0.5 eV": 36, "0.75 eV": 19, "1 eV": 12, "1.25 eV": 20, "1.5 eV": 28, "2 eV": 33, "3 eV": 21, "5 eV": 4.1}, "colour_CIELAB": {"L*": 83, "a*": -3, "b*": -2, "C*": 4}, "sunlight_absorbed_by_an_opaque_piece_percent": 39, "daylight_through_a_10_nm_film_percent": 11, "width_of_hyperbolic_range_eV": 0.06, "absorption_of_a_small_sphere_in_water_um2_per_um3": {"400 to 700 nm": 8.9, "700 to 1350 nm": 4.8}, "mean_interband_ε2_from_800_to_2500_nm": 21}, "structure": {"cell": {"a": 4.032, "b": 7.225, "c": 9.789}, "sites": [["Sr", "2a", 0, 0, 0], ["Cu", "4j", 0.5, 0, 0.2581], ["Al", "2d", 0.5, 0, 0.5], ["Al", "8l", 0, 0.186, 0.3446]], "relaxed_in": "r²SCAN", "starting_structure": "a calculated one, made by putting other elements into a structure from the Materials Project or the Crystallography Open Database and relaxing it with the learned potential PET-OMat"}, "ground_state": {"method": "r²SCAN", "program": "dft", "energy_above_hull_meV_per_atom": 0, "magnetic_order": "none"}, "notes_on_the_results": {"notes": ["The free electrons' plasma energy is 5.07 eV (6.0 along a, 4.6 along b and 4.4 along c). The plasmon is given for light polarised along a, where the crystal conducts best. That polarisation's ε₁ first rises through zero at 1.28 eV, but with an ε₂ of 13 that is too damped to count as a plasmon. The lowest zero that is sharp, or has little loss, is the plasmon at 14.06 eV.", "Up to 8 eV, the mean ε₂ of the transitions between bands has a local peak of 37 at 2.2 eV. For light polarised along a, the ε₂ of the transitions between bands is already over 1 at 0.3 eV, the lowest energy that is looked at, so no onset is given. A clear window, in which it stays under 1 just above the plasmon, is looked for only where the plasmon lies under 5 eV.", "At 633 nm, depending on the polarisation, it reflects 54% along a, 57% along b and 63% along c, a contrast of 9 points.", "Between 0.5 and 5 eV, a small sphere of it in water absorbs with its most prominent peak at 1.21 eV, where its cross-section for each volume is 5.7 μm² per μm³ and ε is −3.7 + 12i for the polarisation that absorbs most. By 5 eV that cross-section has risen further, to 93. The sphere's plasmon needs ε₁ near −3.5 and a small ε₂.", "From 1.03 eV to 1.09 eV the crystal is hyperbolic: ε₁ is negative for one polarisation and positive for another, and in both larger in size than ε₂. The loss matters least at 1.08 eV, where ε is −13 + 11i along a, 4.5 + 13i along b and 24 + 23i along c. Its lower end is set by the positive ε₁, and just beyond it ε is 20 + 20i along c. Its upper end is set by the negative ε₁, and just beyond it ε is −11 + 11i along a."]}, "run_times": {"this_property": ["r²SCAN single point with independent-particle optics (8 atoms, 432 k-points, 48 empty bands): 9.0 min on 4 vCPUs (AMD EPYC)."]}}